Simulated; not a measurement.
{"material": "amorphous La₈₂Al₁₈ oxynitride with 22% N", "family": "amorphous high-κ oxides", "design": {"base": "La", "second": "Al", "second_percent": 18, "third": null, "third_percent": 0, "fourth": null, "fourth_percent": 0, "nitrogen": 22}, "nominal_atomic_percent": {"Al": 7.66, "La": 34.87, "N": 12.64, "O": 44.83}, "method": "The learned potential PET-MAD-S 1.6 cooled 6 melts of about 100 atoms (starting temperature 3500 to 3900 K) at 76 to 86 K/ps, with its pressure corrected to DFT's, to 45% of their starting temperature, and then to 300 K in a few ps. r²SCAN+rVV10 then relaxed each glass's atoms and volume at 0 K. Springs kept the hot anions from pairing. So fast a quench leaves more disorder than a real glass has, and the composition may really crystallise or unmix. VASP then calculated the cells in r²SCAN+rVV10 at one k-point, without spin. A cell counts as relaxed if no force is over 0.15 eV/Å. A learned potential proposes how the ions follow a strain or a field, and directions in which it slides are pinned. That can leave one cell's modulus a fifth too high. The moduli are Voigt's averages, an upper bound. Neighbours are counted within 1.32 times the cation's usual distance to its three nearest anions, and their means are over the cations. The mean bond length averages each kind of bond's median. The formation energy is from the elements' crystals and molecules, whose runs had their own cutoff and k-meshes, with no correction. The electrons' responses are plain r²SCAN's. The spectrum is of independent electrons on a finer mesh, with the empty bands raised by HSE06's shift. Tauc's line is fitted where α is 30,000 to 200,000 per cm, and no gap is given where it ends well below the cells' lowest transitions. The index is at 633 nm, from ε∞ in a finite field, with that spectrum's dispersion.", "check_against_measurements": {"summary": "Against measurements on dense films and bulk glasses of oxides and oxynitrides, this method's mean error, and its root-mean-square error in a change, were: density 1% low and 5% (45 cases); Young's modulus 18% low and 21% (29 cases); index 1% high and 3% (34 cases); dielectric constant κ 3% low and 37% (76 cases); Tauc gap 13% low and 23% (31 cases, and 1 with no value). Over amorphous materials of all sorts, they were 1% high and 2% for 50 bond lengths, and 1% high and 13% for 53 coordination numbers. No formation energy or thermal conductivity was compared.", "properties": {"density": {"bar": "met", "least_change_taken_as_resolved": "12%"}, "Young's modulus": {"bar": "missed, with an error in a change of 21% (23% among films), against a bar of 11% and 64% for predicting no change", "least_change_taken_as_resolved": "26%"}, "refractive index": {"bar": "missed, with an error in a change of 4.1% among films, against a bar of 3.5% and 19% for predicting no change", "least_change_taken_as_resolved": "7%"}, "dielectric constant κ": {"bar": "missed, with an error in a change of 37% (45% among films), against a bar of 15% and 90% for predicting no change", "least_change_taken_as_resolved": "57%"}, "Tauc gap": {"bar": "missed, with an error in a change of 23%, against a bar of 9% and 39% for predicting no change", "least_change_taken_as_resolved": "26%"}, "mean bond length": {"bar": "missed, with an error in a change of 2.7% among films, against a bar of 2% and 22% for predicting no change", "least_change_taken_as_resolved": "4%"}, "mean coordination number": {"bar": "missed, with an error in a change of 13% (15% among films), against a bar of 10% and 69% for predicting no change", "least_change_taken_as_resolved": "17%"}}}, "known_limit": "In the comparison with measurements, five of nine films with much La or Zr had a calculated κ of 1.6 to 1.8 times the measured one, though two of LaLuO₃ had a third too little. So a rise in κ that comes from adding either may not be real.", "density_g_per_cm3": {"mean": 5.843, "standard_error": 0.044, "cells": 6}, "youngs_modulus_gpa": {"mean": 79.159, "standard_error": 3.962, "cells": 6}, "refractive_index": {"mean": 2.201, "standard_error": 0.011, "cells": 4}, "static_dielectric_constant": {"mean": 26.542, "standard_error": 1.038, "cells": 4}, "tauc_gap_ev": {"mean": 3.336, "standard_error": 0.06, "cells": 4}, "mean_coordination": {"mean": 5.676, "standard_error": 0.059, "cells": 6}, "mean_bond_length_angstrom": {"mean": 2.386, "standard_error": 0.008, "cells": 6}, "formation_energy_ev_per_atom": {"mean": -3.067, "standard_error": 0.012, "cells": 6}, "reuss_lower_bound_on_youngs_modulus_gpa": 70.415, "neighbours": {"Al": {"N": {"number": 1.391, "median_distance_angstrom": 1.843}, "O": {"number": 2.609, "median_distance_angstrom": 1.789}}, "La": {"N": {"number": 1.29, "median_distance_angstrom": 2.481}, "O": {"number": 4.752, "median_distance_angstrom": 2.467}}, "N": {"Al": {"number": 0.842, "median_distance_angstrom": 1.843}, "La": {"number": 3.566, "median_distance_angstrom": 2.481}}, "O": {"Al": {"number": 0.444, "median_distance_angstrom": 1.789}, "La": {"number": 3.696, "median_distance_angstrom": 2.467}}}, "spectrum": {"note": "Near and below the gap it includes the defect states that so fast a quench leaves.", "photon_energy_ev": [2.3, 2.8, 3.3, 3.8, 4.3, 4.8, 5.3, 5.8, 6.3], "epsilon_2": [0.0, 0.0, 0.082, 0.344, 1.2, 2.066, 2.731, 3.433, 3.939]}, "notes_on_the_results": {"remarks": ["HSE06's highest filled and lowest empty levels at Γ, which may be a defect's, lie 2.91, 3.28, 2.91, 3.08 eV apart in the cells. It puts the six levels on each side of the gap 0.84 eV further apart, on average, than r²SCAN does.", "Tauc's line is fitted to the cells' mean r²SCAN spectrum of independent electrons, raised by that much, where α is 30,000 to 200,000 cm⁻¹. α first reaches 10,000 cm⁻¹ at 3.55 eV and 100,000 cm⁻¹ at 4.30 eV.", "The cells' own indices are 2.184, 2.225, 2.213, 2.181, and those cells' mean density is 5.833 g/cm³."]}, "run_times": ["melt and quench on the learned potential PET-MAD-S 1.6 (with VASP's single points, to correct its pressure), 6 runs (99 to 101 atoms): 5,460 to 7,966 s each on 4 vCPUs (AMD EPYC).", "r²SCAN+rVV10 relaxation in VASP, 6 runs (99 to 101 atoms): 488 to 1,892 s each on 16 vCPUs (AMD EPYC, Intel Xeon).", "r²SCAN response to a field in VASP, 4 runs (99 to 101 atoms): 3,264 to 10,540 s each on 16 vCPUs (AMD EPYC).", "r²SCAN response to a field in VASP (again, by damped steps, as the Born charges had missed their sum rule) (101 atoms): 3,063 s on 16 vCPUs (Intel Xeon).", "r²SCAN+rVV10 force constants in VASP, 4 runs (99 to 101 atoms): 1,080 to 3,743 s each on 16 vCPUs (AMD EPYC, Intel Xeon).", "r²SCAN+rVV10 elastic constants in VASP, 6 runs (99 to 101 atoms): 2,019 to 7,042 s each on 16 vCPUs (AMD EPYC).", "HSE06 levels in VASP, 4 runs (99 to 101 atoms): 434 to 574 s each on 16 vCPUs (AMD EPYC, Intel Xeon).", "r²SCAN optical spectrum in VASP, 4 runs (99 to 101 atoms): 1,564 to 2,718 s each on 16 vCPUs (AMD EPYC)."]}